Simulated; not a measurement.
{"step": "NiCp(NO)* → Ni(cyclo[CCHCHCHCH])(NO)* + H*", "covered_by": "Ni*, 9 in the cell, or 7.8 a nm²", "abbreviations": {"Cp": "cyclopentadienyl, C5H5"}, "face": "NiSi(111)", "about": "Part of a network of reactions for the thermal atomic layer deposition of NiSi on itself. The slab was cut from the crystal at rev-vdW-DF2's lattice (a = 5.156, b = 3.364, c = 5.600 Å), and is 8.2 Å thick, with its lowest 57% of atoms held and Ni and Si outermost. In rev-vdW-DF2 it had the lowest surface energy, by only 1 to 3%, of 39 endings of 9 low-index faces that aren't polar, each in its smallest cell, at chemical potentials midway between those of the film's equilibria with its two neighbouring solids. In rev-vdW-DF2's tests of this slab with Cl, CO and an adatom, a finer k-mesh than the energies' moved an energy of adsorption by up to 0.01 eV (0.8%), a wider cell (where the site was the same) by 0.009 eV (0.7%), and more held layers by 0.03 eV (2.3%), where the percentages are of those energies' mean size.", "method": "Plane-wave PAW DFT in our DFT code. rev-vdW-DF2 made the structures and vibrations, from starts that learned potentials proposed, and r²SCAN+rVV10, optB88-vdW and RPBE are single points on those structures. optB88-vdW is close kin to rev-vdW-DF2, so their agreement shows little. RPBE has no dispersion, so it binds large fragments too weakly, to the slab and to each other. A star marks what is adsorbed. Energies are electronic, with no zero-point energy unless they say so. PET-MAD ran with D3 dispersion. The slab is Ni42Si48, with its lowest 51 atoms held, in a cell of 1.16 nm² by 25 Å, with a dipole correction. Its k-mesh is 2×2 shifted for structures and 3×3 shifted for energies, which are extrapolated from a Gaussian smearing of 0.2 eV. Each energy had a search for lower electronic states. rev-vdW-DF2's also tested for a magnet, and the other methods have spin only where it found one. But r²SCAN+rVV10, which favours magnets, was tried with spin on this layer in any case. In a bond or a structure the slab's atoms are marked (s) and the layer's (l), and z is from the slab's highest atom under the layer alone. Atoms count as bonded within 1.22 times the sum of their covalent radii plus 0.1 Å, and hollows of different stacking aren't told apart. Wavenumbers are with the slab held still, so by the reduced mass the stretch of a bond to one of its atoms is too low, by up to about half where that atom is much the lighter. The layer is held still too, so the stretch of a heavy atom's bond to one of its light atoms can be several times too low. The layer serves as the surface. Its atoms stay near their places in the lowest arrangement found in which all touch the slab, and none of the slab's moves by over about 1.8 Å. Each energy is taken against that layer alone. Whatever the equation names is added to the whole layer. Whether such a layer would form, or last at a process's temperature, isn't tested here. Each reactant and product is at its lowest found, in a cell of its own with the whole layer. But NiCp(NO)* was sought by landing the free molecule, so a lower form may lie behind a barrier. A path may pass through such a form, and the values still count from the given one.", "the_layer_alone_in_rev-vdW-DF2": {"copies_by_their_bonds": {"Ni to 1 Ni and 3 Si": 6, "Ni to 2 Ni and 3 Si": 3}, "contacts_of_bonding_length_between_copies": {"Ni–Ni": 9}}, "search": "The learned potential PET-MAD began 18 scans and 40 guesses with the bonds half made, and refined the lowest. DFT tried 2 of its lowest paths, and a lower one may exist. Moves between sites are taken to be faster than the step.", "known_errors": ["Against 15 barriers of small molecules on Ru, Rh, Ir and NiAl, derived from measurements (three are those of functionals that match molecular beams, one of them RPBE), the mean absolute error was 0.41 eV (46% of the mean size) in rev-vdW-DF2, 0.50 (55%) in r²SCAN+rVV10, 0.35 (39%) in optB88-vdW and 0.16 (18%) in RPBE. On average rev-vdW-DF2 put the 7 from the gas 0.56 eV (77%) too low, the 5 splittings on the surface 0.29 eV (31%) too low and the 3 recombinations 0.28 eV (22%) too high. In rev-vdW-DF2, 29 differences between them of over 0.2 eV (0.87 on average) were 58% off, and 86% had the right sign. So rev-vdW-DF2 missed our pass mark (0.2 eV and 25%, with differences under 50% off and 85% right in sign). RPBE met it. Trends between faces are barely tested. No measured case had a halogen, a precursor or a large ligand, or was on Mo or a silicide.", "In all 26 whole reactions that were checked against tabulated enthalpies (of metal halides, carbonyls and RuO₄), all four methods put the way from the gaseous precursor to the film too far uphill, by a mean 1.6 to 1.9 eV a molecule (47% to 57% of the mean size). Their spread doesn't show this error, and how it's shared among the steps is unknown.", "That check is of clean faces. Among spectators only two values were checked, water's binding among O on Ru and CO's barrier to burning among O on Rh (with 0.44 of a layer, against the measured 0.5), and the mean absolute error was 0.18 eV (20% of the mean size) in rev-vdW-DF2, 0.33 (37%) in r²SCAN+rVV10, 0.18 (21%) in optB88-vdW and 0.27 (30%) in RPBE. These are too few for a pass.", "A lower arrangement may exist. A fragment that is no step's reactant has seldom had such a start.", "Of 161 random states and tops on covered faces, a search twice as long from another seed found one lower by over 0.1 eV for 29 (18%), by 1.12 eV at most, and only a higher one for 25. It found one for 1 of the 2 that had none.", "In 14 random cases with no spin in the narrower cells, VASP's r²SCAN+rVV10 gave the saddles' heights over their two ends within 0.008 eV of this program's on average (1.0% of their mean size), and 0.04 eV at worst."], "outcome": "The top is a saddle that was converged on DFT's forces, with a negative curvature along its mode. DFT relaxations from its two sides gave the structures before and after it. Those could stop at 0.05 eV/Å, so either may be a shelf and no true minimum.", "top_above_the_reactants_eV": {"covered": {"rev-vdW-DF2": 0.76, "r²SCAN+rVV10": 0.76, "optB88-vdW": 0.84, "RPBE": 0.88, "range": "0.12 eV, 15% of their mean size (0.08 eV without RPBE)"}, "clean": {"rev-vdW-DF2": 1.66, "r²SCAN+rVV10": 1.68, "optB88-vdW": 1.76, "RPBE": 1.93}}, "top_above_the_free_molecule_eV": {"covered": {"rev-vdW-DF2": -2.5, "r²SCAN+rVV10": -3.07, "optB88-vdW": -2.38, "RPBE": -0.62, "range": "2.45 eV, 114% of their mean size (0.69 eV without RPBE)", "signs": "agree"}, "clean": {"rev-vdW-DF2": -1.11, "r²SCAN+rVV10": -1.58, "optB88-vdW": -1.1, "RPBE": 0.6}}, "rise_of_the_top_from_the_clean_face_eV": {"rev-vdW-DF2": -1.4, "r²SCAN+rVV10": -1.48, "optB88-vdW": -1.28, "RPBE": -1.22, "range": "0.26 eV, 19% of their mean size (0.20 eV without RPBE)", "signs": "agree"}, "rates": {"about": "By transition-state theory, at kT/h over the highest in free energy of the top and the two sides, with no tunnelling, diffusion or count of equivalent paths. Where two fragments meet, a constant is per site, and is to be multiplied by both coverages. The adsorbate's atoms vibrate harmonically on a rigid slab, with imaginary modes and those under 50 cm⁻¹ raised to that, which understates the entropy of what is loosely bound. They leave out the layer's own vibrations and the entropy of its arrangements. The products apart have no energy here, so no rise to them is counted.", "°C": [200, 300, 400], "forward": {"rev-vdW-DF2_zero_point_change_to_the_top_eV": -0.15, "rev-vdW-DF2_prefactor_over_the_top_at_300_°C_per_s": "2.1e+12", "log10_rate_constant_per_s": {"rev-vdW-DF2": [5.8, 7.0, 7.8], "r²SCAN+rVV10": [5.8, 7.0, 7.8], "optB88-vdW": [5.0, 6.3, 7.2], "RPBE": [4.5, 5.9, 6.9], "range": [1.3, 1.1, 0.9], "range_without_RPBE": [0.8, 0.7, 0.6]}}, "from_the_gas": {"about": "Of an ideal gas that is trapped at every collision, and then either leaves or takes this step, on 15 sites a nm².", "collisions_per_site_and_s_at_10_Pa": [6500.0, 5900.0, 5500.0], "log10_chance_per_collision": {"rev-vdW-DF2": [0.0, 0.0, 0.0], "r²SCAN+rVV10": [0.0, 0.0, 0.0], "optB88-vdW": [0.0, 0.0, 0.0], "RPBE": [0.0, 0.0, 0.0], "range": [0.0, 0.0, 0.0], "range_without_RPBE": [0.0, 0.0, 0.0]}}}, "in_rev-vdW-DF2": {"apart": {"NiCp(NO)*": "Ni to 4 Ni and 2 Si; C to 1 Ni (×3); N to 2 Ni", "H*": "H to 2 Ni"}, "along_the_path": {"before": {"eV_against_the_top_on_the_structures_mesh": -0.77, "parting_C6–H7_Å": 1.09, "bonded": "Ni to 4 Ni and 2 Si; C to 1 Ni (×3); N to 2 Ni"}, "top": {"eV_against_the_top_on_the_structures_mesh": 0.0, "parting_C6–H7_Å": 1.7, "bonded": "Ni to 4 Ni and 2 Si; C to 2 Ni; H to 1 Ni; C to 1 Ni (×2); N to 2 Ni"}, "after": {"eV_against_the_top_on_the_structures_mesh": -0.51, "parting_C6–H7_Å": 2.7, "bonded": "Ni to 4 Ni and 2 Si; C to 2 Ni (×2); H to 2 Ni; C to 1 Ni; N to 2 Ni"}}, "at_the_top": {"bonds_to_the_slab_Å": {"Ni1–Si(s)": [2.22, 2.56], "Ni1–Ni(l)": [2.46, 2.64, 2.76], "Ni1–Ni(s)": [2.65], "C6–Ni(l)": [1.96, 2.07], "H7–Ni(l)": [1.52], "C8–Ni(l)": [2.09], "C10–Ni(l)": [2.12], "N12–Ni(l)": [1.88, 1.93]}, "own_bonds_Å": {"Ni1–C2": 2.07, "Ni1–C4": 2.21, "C2–C4": 1.43, "C4–C6": 1.49, "C6–C8": 1.46, "C2–C10": 1.45, "C8–C10": 1.45, "Ni1–N12": 1.93, "N12–O13": 1.22}, "bader_charge_e": -0.89, "bader_charges_e": {"Ni1": 0.22, "C2": -0.12, "C4": -0.11, "C6": -0.25, "C8": -0.14, "C10": -0.13, "N12": -0.18, "O13": -0.4}, "work_function_eV": {"the_layer_alone": 4.85, "with_it": 4.71}, "wavenumbers_cm-1": "900i 97 106 131 147 151 161 213 219 270 300 318 359 373 425 548 563 599 724 731 767 776 806 835 947 983 1008 1037 1097 1223 1266 1335 1340 1464 1775 3081 3089 3098 3109", "structure_Å": "Ni1 0.00 0.00 1.41; C2 -1.08 0.42 3.12; H3 -0.38 0.00 3.84; C4 -0.96 1.68 2.46; H5 -0.11 2.36 2.56; C6 -2.30 2.15 2.02; H7 -2.18 3.82 2.28; C8 -3.22 1.11 2.46; H9 -4.29 1.23 2.62; C10 -2.47 0.00 3.02; H11 -2.90 -0.76 3.67; N12 1.73 -0.50 2.09; O13 2.15 -0.52 3.24; Si(s) 1.05 -0.24 -0.91; Ni(s) -0.71 -1.79 -0.41; Si(s) -1.32 0.53 -0.29; Ni(l) 2.23 0.81 0.76; Ni(l) 1.90 -1.65 0.62; Ni(l) -2.61 -0.83 1.07; Ni(l) -3.34 1.39 0.39; Ni(l) -2.78 3.68 0.90"}}, "notes": ["NiCp(NO)* is bound differently on the clean face (Ni to 1 Ni and 2 Si; N to 2 Si; O to 1 Si), so the two faces' values are of unlike states.", "The two faces' tops are bound in unlike ways, so their difference includes a change of path."], "run_times": ["a search for a fragment's layers with the learned potential PET-MAD (117 atoms): 2,787 s on 16 vCPUs (AMD EPYC).", "anneals by molecular dynamics, and relaxations with a learned potential, and not DFT (99 atoms): 106 s on one shared H100.", "relaxations with a learned potential, and not DFT (99 atoms): 1 s on one shared H100.", "rev-vdW-DF2 relaxation of a slab in our DFT code, 5 runs (99 atoms): 80 to 168 s each on 16 vCPUs (AMD EPYC, Intel Xeon).", "rev-vdW-DF2 single point on a slab in our DFT code, with a search for lower electronic states, 3 runs (99 to 112 atoms): 52 to 388 s each on 16 vCPUs (AMD EPYC, Intel Xeon).", "a search for a fragment's poses with the learned potential PET-MAD (112 atoms): 1,293 s on 16 vCPUs (Intel Xeon).", "a search for a step's saddles with the learned potential PET-MAD (112 atoms): 1,359 s on 16 vCPUs (AMD EPYC).", "rev-vdW-DF2 search for a saddle and its ends in our DFT code, with the learned potential PET-MAD choosing the steps (112 atoms): 798 s on 16 vCPUs (AMD EPYC).", "r²SCAN+rVV10 single point on a slab in our DFT code, with a search for lower electronic states, 3 runs (99 to 112 atoms): 136 to 349 s each on 16 vCPUs (AMD EPYC).", "optB88-vdW single point on a slab in our DFT code, with a search for lower electronic states, 2 runs (99 to 112 atoms): 61 to 86 s each on 16 vCPUs (AMD EPYC, Intel Xeon).", "RPBE single point on a slab in our DFT code, with a search for lower electronic states, 2 runs (99 to 112 atoms): 63 to 71 s each on 16 vCPUs (AMD EPYC, Intel Xeon).", "r²SCAN+rVV10 single point on a slab in our DFT code, with a search for lower electronic states (112 atoms): 288 s on 32 vCPUs (AMD EPYC).", "rev-vdW-DF2 force constants of an adsorbate by finite differences in our DFT code, 3 runs (112 atoms): 708 to 991 s each on 16 vCPUs (Intel Xeon)."]}